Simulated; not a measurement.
{"formula": "Na2Si3O7", "space_group": "P2_1/c", "property": "effective masses", "method": {"name": "r²SCAN without spin–orbit coupling or phonons, as the bare bands' conductivity masses, averaged over each edge's carriers at 300 K", "program": "The DFT code and BoltzTraP2 26.3.1", "known_error": "We have no test on bands as narrow as its holes', whose masses depend strongly on the functional, and whose real carriers often hop as small polarons, while in our tests the electrons' masses of 12 semiconductors were 8% off HSE06's."}, "notes": ["A carrier's mass is the harmonic mean over directions.", "The distance to the next band is the least at one k-point, among the states within 0.1 eV of the edge.", "A density-of-states mass gives the effective density of states at 300 K, and can lie under the conductivity mass where a band isn't parabolic.", "Values are capped at 50 mₑ. A heavier mass is only rough, and the interpolation's noise can make it far too light.", "Coordinates of k are in the reciprocal axes of the conventional cell.", "The remaining notes are on the crystal's structure and ground state.", "The gap in r²SCAN is typically 20 to 30% too narrow, by our tests."], "caution": "The crystal's structure or ground state is in some doubt; see the notes after the results.", "values": {"electron_mass_mₑ": 0.52, "electron_masses_by_direction_mₑ": {"at 9° from a": 0.51, "across that direction": 0.53}, "electron_density_of_states_mass_mₑ": 0.52, "effective_density_of_conduction_states_at_300_K_per_cm3": 9.3e+18, "conduction_bottom_at": "Γ", "distance_to_the_next_conduction_band_eV": 1.28, "hole_mass_mₑ": "over 50", "hole_masses_by_direction_mₑ": {"at 3° from a": "over 50", "at 3° from the normal to the ab plane": "over 50", "along b": "over 50"}, "hole_density_of_states_mass_mₑ": 31, "effective_density_of_valence_states_at_300_K_per_cm3": 4.4e+21, "valence_top_at": "zone-boundary point k = (0.5, 0.5, 0)", "distance_to_the_next_valence_band_eV": 0.0}, "structure": {"cell": {"a": 7.212, "b": 10.582, "c": 9.805, "beta": 120.39}, "sites": [["Na", "4e", 0.2141, 0.198, 0.1194], ["Na", "4e", 0.2497, 0.5632, 0.0726], ["Si", "4e", 0.1638, 0.0675, 0.8145], ["Si", "4e", 0.2793, 0.6047, 0.727], ["Si", "4e", 0.3797, 0.6847, 0.476], ["O", "4e", 0.015, 0.5995, 0.6341], ["O", "4e", 0.1, 0.1057, 0.6415], ["O", "4e", 0.2163, 0.585, 0.3454], ["O", "4e", 0.3274, 0.7053, 0.6177], ["O", "4e", 0.3526, 0.6795, 0.8938], ["O", "4e", 0.3729, 0.1437, 0.953], ["O", "4e", 0.3926, 0.026, 0.2535]], "relaxed_in": "r²SCAN", "starting_structure": "a calculated one from the Materials Project"}, "ground_state": {"method": "r²SCAN", "program": "dft", "energy_above_hull_meV_per_atom": 18, "magnetic_order": "none"}, "notes_on_the_results": {"notes": ["Holes, whose edge lies at the zone-boundary point k = (0.5, 0.5, 0): 54 mₑ at 3° from a, 150 at 3° from the normal to the ab plane and 300 along b, with a harmonic mean of 110. Their density-of-states mass, with all bands and valleys, is 31.2 mₑ. Two bands meet at the edge, to within 5 meV.", "The remaining notes are on the crystal's structure and ground state.", "Learned potentials relaxed some other structures of this formula and put them higher, and DFT didn't calculate them, so one may still be lower."]}, "run_times": {"this_property": ["r²SCAN single point with band energies, 5 runs (48 atoms, 20 k-points): from 21 s (bands at 32 k-points) to 2.3 min (bands at 320 k-points) on 16 vCPUs (AMD EPYC), summing to 5.4 min.", "BoltzTraP2, band interpolation and Boltzmann transport (48 atoms, 13 bands, 257 irreducible k-points): 4 s on 4 vCPUs (AMD EPYC).", "Together these used 86 vCPU-minutes."]}}